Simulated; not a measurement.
{"formula": "MgCdSi2P4", "space_group": "I-4", "property": "point defect", "of": {"defect": "interstitial H"}, "method": {"name": "HSE06 supercell at one k-point, with the atoms held where r²SCAN left them after a search in PBEsol, and corrected for its size", "program": "VASP 6.6.1, with our DFT code for the band gap and the permittivities, and pydefect 0.10.1 for the correction", "known_error": "Hydrogen's levels were 0.09 eV from measured ones on average in eight semiconductors."}, "notes": ["Charges from +1 to −1 were calculated, in a supercell of 48 atoms whose images lie 10.4 Å apart. There, at one mean-value k-point, away from Γ, VASP relaxed ten defect structures with PBEsol, and then, with r²SCAN, the best at each charge that the defect held. A relaxation stops, often at its first step in the second functional, once it is predicted to gain under 4 meV more in the first or 8 meV in the second, and that gain is counted. One that runs out of steps may have up to 50 meV left. The size correction (after Kumagai and Oba) uses a static permittivity of 10.9 to 11.1 by axis.", "Only its likeliest places were calculated, so a lower one may have been missed. Only the nearest neighbours are listed, so longer bonds may be left out.", "The remaining notes are on the crystal's structure and ground state.", "The gap in r²SCAN is typically 20 to 30% too narrow, by our tests."], "values": {"host_band_gap_eV": 2.11, "stable_charges": [1, -1], "transition_levels": [{"charges": "+1/-1", "above_valence_band_eV": 1.59, "below_conduction_band_eV": 0.52}]}, "structure": {"cell": {"a": 5.702, "c": 10.355}, "sites": [["Mg", "2a", 0, 0, 0], ["Cd", "2c", 0, 0.5, 0.25], ["Si", "2b", 0, 0, 0.5], ["Si", "2d", 0, 0.5, 0.75], ["P", "8g", 0.2056, 0.253, 0.6231]], "relaxed_in": "r²SCAN", "starting_structure": "a calculated one from the Open Quantum Materials Database"}, "ground_state": {"method": "r²SCAN", "program": "our DFT code", "energy_above_hull_meV_per_atom": 0, "magnetic_order": "none"}, "notes_on_the_results": {"notes": ["VASP then ran HSE06 on three of the defect's structures and on the perfect cell, with the atoms held. Those are the states that were stable in r²SCAN or might become so, and the hybrid hasn't tested any other charge. The valence-band top is the perfect cell's highest level, moved by r²SCAN's step from its k-point to the true top, and the gap of 2.1 eV is HSE06's by our DFT code.", "As the Fermi level rises through the gap, the defect's charge goes from +1 to −1. (+1/−1) lies 1.59 eV above the valence-band top and 0.52 eV below the conduction-band bottom. It takes more than one electron at once (negative U), and there the charge 0 lies 0.48 eV higher by a hydrogen-like estimate.", "Counting from the valence-band top, the study from r²SCAN's energies, in the same gap, has (+1/−1) at 1.54 eV.", "At a charge of +1, it has 1 P at 1.42 Å. At a charge of −1, it has 1 Si at 1.58 Å and 1 Mg at 2.13 Å."]}, "run_times": {"this_property": ["Our DFT code, r²SCAN single point (8 atoms, 4×4×4 k-mesh): 4 s on 4 vCPUs (AMD EPYC 9R05).", "Our DFT code, HSE06 single point with band energies (8 atoms, 4×4×4 k-mesh, bands at 2 k-points): 31 s on 16 vCPUs (AMD EPYC).", "Our DFT code, r²SCAN single point with band energies (8 atoms, 5×5×5 k-mesh, bands at 4 k-points): 8 s on 4 vCPUs (Intel Xeon 6975P-C).", "Our DFT code, r²SCAN DFPT Γ-point phonons, permittivity and Born charges with their ground state (8 atoms, 5×5×5 k-mesh, further k-points of its own for the field's response): 2.2 min on 4 vCPUs (Intel Xeon Platinum 8488C).", "pydefect, finite-size charge corrections, 12 runs: 2 to 3 s each on 4 vCPUs, summing to 28 s.", "Its runs, timed or not, include those on the perfect crystal, and the semilocal search for the defect's structures."]}}